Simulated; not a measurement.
{"step": "HCOOH* → COOH* + H*", "covered_by": "Me-amd*, 4 in the cell, or 2.4 a nm²", "abbreviations": {"Me-amd": "N,N'-dimethylacetamidinate, C4H9N2"}, "face": "Ru(10-15)", "about": "Part of a network of reactions for the thermal atomic layer deposition of Ru on itself. The slab was cut from the crystal at rev-vdW-DF2's lattice (a = 2.711, c = 4.276 Å), and is 7.2 Å thick, with its lowest 50% of atoms held. It has narrow (0001) terraces, between steps of both close-packed sorts. In rev-vdW-DF2's tests of this slab with Cl, CO and an adatom, a finer k-mesh than the energies' moved an energy of adsorption by up to 0.01 eV (0.6%), a wider cell (where the site was the same) by 0.01 eV (0.6%), and more held layers by 0.13 eV (7.0%), where the percentages are of those energies' mean size.", "method": "Plane-wave PAW DFT in our DFT code. rev-vdW-DF2 made the structures and vibrations, from starts that learned potentials proposed, and r²SCAN+rVV10, optB88-vdW and RPBE are single points on those structures. optB88-vdW is close kin to rev-vdW-DF2, so their agreement shows little. RPBE has no dispersion, so it binds large fragments too weakly, to the slab and to each other. A star marks what is adsorbed. Energies are electronic, with no zero-point energy unless they say so. PET-MAD ran with D3 dispersion. The slab is Ru100, with its lowest 50 atoms held, in a cell of 1.69 nm² by 25 Å, with a dipole correction. Its k-mesh is 2×2 shifted for structures and 2×2 shifted for energies, which are extrapolated from a Gaussian smearing of 0.2 eV. Each energy had a search for lower electronic states. rev-vdW-DF2's also tested for a magnet, and the other methods have spin only where it found one. In a bond or a structure the slab's atoms are marked (s) and the layer's (l), and z is from the slab's highest atom under the layer alone. Atoms count as bonded within 1.22 times the sum of their covalent radii plus 0.1 Å, and hollows of different stacking aren't told apart. Wavenumbers are with the slab held still, so by the reduced mass the stretch of a bond to one of its atoms is too low, by up to about half where that atom is much the lighter. The layer is held still too, so the stretch of a heavy atom's bond to one of its light atoms can be several times too low. The layer's copies are spectators, and whatever the equation names is added to them. Every structure has that same count, which stay whole on the slab but are arranged anew, and its energy is taken against the layer alone, as its own search arranged it, which needn't be the lowest way. What is added can squeeze the spectators into the rest of a small cell, which can cost more than on a wide face at this coverage. Only a metal atom that is added, bare or in a complex, may bond to spectators, and not if one of its ligands is their like. Any other bond to one counts as another species, and so as another step. Whether such a layer would form, or last at a process's temperature, isn't tested here. Each reactant and product is at its lowest found, in a cell of its own with the whole layer.", "the_layer_alone_in_rev-vdW-DF2": {"copies_by_their_bonds": {"N to 1 Ru (×2)": 4}}, "search": "The learned potential PET-MAD began 18 scans and 40 guesses with the bonds half made, tried tops in 64 further arrangements of the spectators, and refined the lowest. DFT tried 3 of its lowest paths, and a lower one may exist. Moves between sites, of the spectators too, are taken to be faster than the step.", "known_errors": ["Against 15 barriers of small molecules on Ru, Rh, Ir and NiAl, derived from measurements (three are those of functionals that match molecular beams, one of them RPBE), the mean absolute error was 0.41 eV (46% of the mean size) in rev-vdW-DF2, 0.50 (55%) in r²SCAN+rVV10, 0.35 (39%) in optB88-vdW and 0.16 (18%) in RPBE. On average rev-vdW-DF2 put the 7 from the gas 0.56 eV (77%) too low, the 5 splittings on the surface 0.29 eV (31%) too low and the 3 recombinations 0.28 eV (22%) too high. In rev-vdW-DF2, 29 differences between them of over 0.2 eV (0.87 on average) were 58% off, and 86% had the right sign. So rev-vdW-DF2 missed our pass mark (0.2 eV and 25%, with differences under 50% off and 85% right in sign). RPBE met it. Trends between faces are barely tested. No measured case had a halogen, a precursor or a large ligand, or was on Mo or a silicide.", "That check is of clean faces. Among spectators only two values were checked, water's binding among O on Ru and CO's barrier to burning among O on Rh (with 0.44 of a layer, against the measured 0.5), and the mean absolute error was 0.18 eV (20% of the mean size) in rev-vdW-DF2, 0.33 (37%) in r²SCAN+rVV10, 0.18 (21%) in optB88-vdW and 0.27 (30%) in RPBE. These are too few for a pass.", "A lower arrangement may exist. A fragment that is no step's reactant has seldom had such a start.", "Of 161 random states and tops on covered faces, a search twice as long from another seed found one lower by over 0.1 eV for 29 (18%), by 1.12 eV at most, and only a higher one for 25. It found one for 1 of the 2 that had none.", "In 14 random cases with no spin in the narrower cells, VASP's r²SCAN+rVV10 gave the saddles' heights over their two ends within 0.008 eV of this program's on average (1.0% of their mean size), and 0.04 eV at worst."], "outcome": "On the lowest proposed path DFT found no saddle, and its start relaxed straight to the products. The top is no stationary point: DFT relaxed it with its reacting coordinates held where PET-MAD's path was highest, and with springs on any other bond within the adsorbate that was about to part.", "top_above_the_reactants_eV": {"covered": {"rev-vdW-DF2": 0.1, "r²SCAN+rVV10": -0.02, "optB88-vdW": 0.15, "RPBE": 0.35, "range": "0.37 eV, 239% of their mean size (0.17 eV without RPBE)"}, "clean": {"rev-vdW-DF2": 0.19, "r²SCAN+rVV10": 0.24, "optB88-vdW": 0.19, "RPBE": 0.16}}, "top_above_the_free_molecule_eV": {"covered": {"rev-vdW-DF2": -0.69, "r²SCAN+rVV10": -0.95, "optB88-vdW": -0.69, "RPBE": 0.49, "range": "1.44 eV, 204% of their mean size (0.26 eV without RPBE)", "signs": "differ, but only by RPBE's"}, "clean": {"rev-vdW-DF2": -1.11, "r²SCAN+rVV10": -1.36, "optB88-vdW": -1.1, "RPBE": -0.37}}, "top_above_the_products_eV": {"covered": {"rev-vdW-DF2": 1.12, "r²SCAN+rVV10": 1.18, "optB88-vdW": 1.11, "RPBE": 1.04, "range": "0.14 eV, 13% of their mean size (0.07 eV without RPBE)"}, "clean": {"rev-vdW-DF2": 0.73, "r²SCAN+rVV10": 0.79, "optB88-vdW": 0.72, "RPBE": 0.81}}, "reaction_energy_eV": {"covered": {"rev-vdW-DF2": -1.02, "r²SCAN+rVV10": -1.21, "optB88-vdW": -0.96, "RPBE": -0.69, "range": "0.52 eV, 54% of their mean size (0.25 eV without RPBE)", "signs": "agree"}, "clean": {"rev-vdW-DF2": -0.53, "r²SCAN+rVV10": -0.54, "optB88-vdW": -0.53, "RPBE": -0.65}}, "rates": {"about": "By transition-state theory, at kT/h over the highest in free energy of the top and the two sides, with no tunnelling, diffusion or count of equivalent paths. Where two fragments meet, a constant is per site, and is to be multiplied by both coverages. The adsorbate's atoms vibrate harmonically on a rigid slab, with imaginary modes and those under 50 cm⁻¹ raised to that, which understates the entropy of what is loosely bound. They leave out the layer's own vibrations and the entropy of its arrangements.", "°C": [200, 300, 400], "forward": {"rev-vdW-DF2_zero_point_change_to_the_top_eV": -0.08, "rev-vdW-DF2_prefactor_over_the_top_at_300_°C_per_s": "5.0e+11", "log10_rate_constant_per_s": {"rev-vdW-DF2": [11.5, 11.5, 11.6], "r²SCAN+rVV10": [12.8, 12.6, 12.5], "optB88-vdW": [11.0, 11.1, 11.2], "RPBE": [8.7, 9.3, 9.6], "range": [4.1, 3.3, 2.9], "range_without_RPBE": [1.8, 1.5, 1.3]}}, "backward": {"rev-vdW-DF2_zero_point_change_to_the_top_eV": 0.02, "rev-vdW-DF2_prefactor_over_the_top_at_300_°C_per_s": "4.8e+12", "log10_rate_constant_per_s": {"rev-vdW-DF2": [0.5, 2.7, 4.2], "r²SCAN+rVV10": [-0.2, 2.1, 3.7], "optB88-vdW": [0.7, 2.8, 4.3], "RPBE": [1.3, 3.3, 4.7], "range": [1.5, 1.2, 1.0], "range_without_RPBE": [0.9, 0.7, 0.6]}}, "from_the_gas": {"about": "Of an ideal gas that is trapped at every collision, and then either leaves or takes this step, on 15 sites a nm². It assumes a free way to where the path begins, which may be a ready hole in the layer, so the real chance may be orders of magnitude lower.", "collisions_per_site_and_s_at_10_Pa": [12000.0, 11000.0, 10000.0], "log10_chance_per_collision_if_the_way_in_is_free": {"rev-vdW-DF2": [0.0, 0.0, 0.0], "r²SCAN+rVV10": [0.0, 0.0, 0.0], "optB88-vdW": [0.0, 0.0, 0.0], "RPBE": [-9.4, -8.5, -7.9], "range": [9.4, 8.5, 7.9], "range_without_RPBE": [0.0, 0.0, 0.0]}}}, "in_rev-vdW-DF2": {"apart": {"HCOOH*": "O to 1 Ru", "H*": "H to 3 Ru", "COOH*": "O to 1 Ru; C to 1 Ru"}, "along_the_path": {"top": {"eV_against_the_top_on_the_structures_mesh": 0.0, "parting_C2–H3_Å": 1.3, "bonded": "O to 1 Ru; C to 1 Ru; H to 1 Ru"}, "after": {"eV_against_the_top_on_the_structures_mesh": -0.57, "parting_C2–H3_Å": 2.52, "bonded": "O to 1 Ru; C to 1 Ru; H to 2 Ru"}}, "at_the_top": {"bonds_to_the_slab_Å": {"O1–Ru(s)": [2.11], "C2–Ru(s)": [2.02], "H3–Ru(s)": [1.77]}, "own_bonds_Å": {"O1–C2": 1.29, "C2–H3": 1.3, "C2–O4": 1.38, "O4–H5": 0.98}, "bader_charge_e": -0.54, "bader_charges_e": {"O1": -1.1, "C2": 1.13, "H3": -0.05, "O4": -1.07, "H5": 0.55}, "work_function_eV": {"the_layer_alone": 2.95, "with_it": 3.08}, "wavenumbers_cm-1": "61 79 179 241 336 376 475 638 842 962 1064 1194 1353 1687 3456", "to_the_nearest_spectators_Å": ["H3–H(l) 2.29", "H5–H(l) 2.33", "O1–C(l) 3.11"], "structure_Å": "O1 0.00 0.00 1.90; C2 0.38 -1.19 1.59; H3 1.65 -1.41 1.74; O4 -0.34 -2.19 2.22; H5 -0.09 -3.02 1.75; Ru(s) 0.26 0.86 -0.01; Ru(s) 1.52 -1.60 -0.02; H(l) 3.57 -0.50 2.60; H(l) -0.84 -4.79 3.07; C(l) 0.09 2.97 2.84"}}, "notes": ["Some of the clean face's values are from a cell of another width.", "On the clean face, the saddle's mode hardly changes the reacting C–H distance, so it's mainly another motion, such as a turn, a slide or an approach to the slab.", "In RPBE the reactant lies above the free molecule at this structure, so barriers and rates from that state mean little there."], "doubts": ["The barrier to getting through the layer from the gas has no estimate here, and may be what limits this step.", "Some of these results are doubtful; see the notes after them."], "notes_on_the_results": {"doubts": ["In rev-vdW-DF2 1 of 5 starts of HCOOH* on the clean face didn't stay as they were. The lowest of those became COOH* + H*, 0.36 eV below the given state, which may be short-lived.", "Another path has a saddle in rev-vdW-DF2, at +0.36 eV from this top."]}, "run_times": ["a search for a fragment's layers with the learned potential PET-MAD (220 atoms): 7,335 s on 16 vCPUs (AMD EPYC).", "anneals by molecular dynamics, and relaxations with a learned potential, and not DFT (160 atoms): 135 s on one shared H100.", "relaxations with a learned potential, and not DFT (160 atoms): 3 s on one shared H100.", "rev-vdW-DF2 relaxation of a slab in our DFT code, 4 runs (160 atoms): 774 to 1,105 s each on 16 vCPUs (AMD EPYC).", "rev-vdW-DF2 single point on a slab in our DFT code, with a search for lower electronic states, 3 runs (160 to 165 atoms): 194 to 948 s each on 16 vCPUs (AMD EPYC, Intel Xeon).", "a search for a fragment's poses with the learned potential PET-MAD (105 atoms): 786 s on 16 vCPUs (AMD EPYC).", "a search for a step's saddles with the learned potential PET-MAD, 2 runs (105 to 165 atoms): 1,562 to 3,009 s each on 16 vCPUs (AMD EPYC).", "a search for a fragment's poses among spectators with the learned potential PET-MAD (165 atoms): 1,262 s on 16 vCPUs (AMD EPYC).", "rev-vdW-DF2 search for a saddle and its ends in our DFT code, with the learned potential PET-MAD choosing the steps (165 atoms): 3,583 s on 16 vCPUs (AMD EPYC).", "r²SCAN+rVV10 single point on a slab in our DFT code, with a search for lower electronic states, 2 runs (160 to 165 atoms): 316 to 325 s each on 16 vCPUs (AMD EPYC).", "optB88-vdW single point on a slab in our DFT code, with a search for lower electronic states, 2 runs (160 to 165 atoms): 80 to 101 s each on 16 vCPUs (AMD EPYC).", "RPBE single point on a slab in our DFT code, with a search for lower electronic states, 2 runs (160 to 165 atoms): 51 to 82 s each on 16 vCPUs (AMD EPYC, Intel Xeon).", "rev-vdW-DF2 force constants of an adsorbate by finite differences in our DFT code (165 atoms): 2,782 s on 16 vCPUs (Intel Xeon)."]}